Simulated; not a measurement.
{"formula": "YbNi2H6", "space_group": "P6/mmm", "property": "plasma frequency and Fermi velocity", "method": {"name": "r²SCAN", "program": "The DFT code and BoltzTraP2 26.3.1", "known_error": "In our tests on 28 metals, its plasma frequencies missed the measured ones by 13% in the median and were mostly too high, most of all in the magnets Fe and FeSn, at 1.7 and 2.6 times the measured."}, "notes": ["BoltzTraP2 interpolated the bands from 4554 irreducible k-points. The sums over the Fermi surface are at 300 K, without spin–orbit coupling, averaged over magnetic domains. The plasma frequency is Drude's, unscreened. All electrons are taken to have one mean free path λ, which isn't calculated. Correlations that make electrons heavier are left out.", "These are the figures of the magnetic order that is given, and can change much with that order.", "The remaining notes are on the crystal's structure and ground state.", "r²SCAN binds trivalent Yb too weakly, by about 0.6 eV for each Yb atom beyond its usual error, and divalent YbCl₂ by 0.4, in our tests against measurement. It also puts Yb's filled 4f levels too high, which narrows the gap of a compound of divalent Yb or closes it."], "caution": "The crystal's structure or ground state is in some doubt; see the notes after the results.", "structure": {"cell": {"a": 4.359, "c": 4.114}, "sites": [["Yb", "1a", 0, 0, 0], ["Ni", "2d", "1/3", "2/3", 0.5], ["H", "6i", 0.5, 0, 0.2545]], "relaxed_in": "r²SCAN", "starting_structure": "a guess, made by putting other elements into another crystal's structure, and relaxing or resizing it with learned potentials"}, "values": {"plasma_frequency_eV": 2.35, "rms_fermi_velocity_1e5_m_per_s": 1.69, "resistivity_times_mean_free_path_1e-16_ohm_m2": 22.9, "lowest_plasma_frequency_eV": 2.27, "highest_plasma_frequency_eV": 2.48, "resistivity_times_mean_free_path_along_best_axis_1e-16_ohm_m2": 21.7, "resistivity_times_mean_free_path_along_worst_axis_1e-16_ohm_m2": 23.6}, "ground_state": {"method": "r²SCAN", "program": "dft", "energy_above_hull_meV_per_atom": 0, "magnetic_order": "antiferromagnetic"}, "notes_on_the_results": {"notes": ["The plasma frequency is 2.27 eV in the ab plane and 2.48 along c, with a root mean square of 2.35. On their own k-mesh, these sums have 0.55 states per eV and atom at the Fermi level.", "The resistivity times λ is 23.6 × 10⁻¹⁶ Ω m² in the ab plane and 21.7 along c, with a harmonic mean of 22.9.", "The remaining notes are on the crystal's structure and ground state.", "DFT often gives a metal weak moments that the real one lacks, so this one's may not be real.", "Spin–orbit coupling takes the ground state's density of states at the Fermi level from 0.47 to 0.58 per eV per atom."]}, "run_times": {"this_property": ["r²SCAN single point with band energies, 19 runs (18 atoms, 864 k-points, spin-polarised): from 16 s (bands at 320 k-points) to 53 s (bands at 569 k-points) on 16 vCPUs, summing to 11 min.", "BoltzTraP2, band interpolation and Boltzmann transport, 4 runs (18 atoms, 20 bands): from 9 s (105 irreducible k-points) to 27 s (1,650 irreducible k-points) on 4 vCPUs (AMD EPYC), summing to 61 s.", "BoltzTraP2, band interpolation and Boltzmann transport (18 atoms, 20 bands, 4,554 irreducible k-points): 75 s on 32 vCPUs (Intel Xeon).", "Together these used 3.7 vCPU-hours."]}}